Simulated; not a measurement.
{"property": "capture of carriers at a defect's level", "host": "monoclinic HfO₂", "formula": "HfO2", "space_group": "P2_1/c", "defect": "an interstitial W", "symbol": "W_i", "level": "(+1/0)", "series": ["Capture at the levels of W_i in monoclinic HfO₂", "Capture at the (+1/0) level of W_i in monoclinic HfO₂, alone and with a neighbouring defect", "Capture at the (+1/0) level of interstitials in monoclinic HfO₂", "Capture at the (+1/0) level of interstitial W, in several hosts"], "method": "Every value is calculated by DFT, and not measured, in our plane-wave PAW DFT code. Each is under its method's name: the screened hybrid HSE06; DD-r²SCAN, which is r²SCAN with a share of 1/ε∞ = 0.22 of unscreened exact exchange; the middle-range hybrid HISS; or plain r²SCAN, whose gap is too narrow. The cell has 144 sites, on r²SCAN's lattice, with one mean-value k-point and smooth cutoffs centred on 510 eV (HSE06 and HISS) and 540 eV (DD-r²SCAN and r²SCAN). Each charge's start came from a search of many sites, shapes and spins in r²SCAN and HSE06. HSE06 relaxed those starts. To find two states that a downhill path joins, one charge's structure is then given the other charge and relaxed. Each method relaxed both states at those spins, and followed each along the line through the minima, with closed shells kept unpolarised. Lower electronic states were searched for at both minima's structures, and not at the other points. The points take a looser SCF tolerance than the default, which moved a test's energy by under 0.2 meV. Where the carrier leaves its orbital on the defect, the difference of the two curves is extended as a straight line. Levels have Kumagai and Oba's correction (Phys. Rev. B 89, 195205), and count from that method's own band edges. The ions beyond the cell are added, as a second vibration that a point charge displaces, to the relaxation energies, Huang–Rhys factors, light, barriers and cross-sections. Cross-sections follow Alkauskas, Yan and Van de Walle (Phys. Rev. B 90, 075202), on each method's anharmonic curves. All take HSE06's electron–phonon coupling with the bands within 26 meV of the edge, uncorrected for the cell's charge, and a point charge's Sommerfeld factor at HSE06's harmonic mean mass. That analysis is by our own code. There is no spin–orbit coupling, dispersion term, vibrational entropy or narrowing of the gap by vibrations.", "lab_check": {"result": "This kind missed most of the marks that were set before it was compared with measurements. Only its levels passed. The figures are HSE06's, mostly for Si, Ge and GaN, and no gate oxide or silicon nitride was checked.", "levels": "Passed in HSE06 and DD-r²SCAN, and missed in the other two. 55 of 57 were found, and missed by 0.13 eV on average (10% of the gap), and by up to 0.67. DD-r²SCAN's missed by 0.13, HISS's by 0.18 and r²SCAN's by 0.28. Differences within a host missed by 0.14 eV, which is 90% of their mean size, though those over 0.2 eV had the right sign in 93% of pairs. The only three in oxides (Ga₂O₃ and ZnO) were all about 0.4 eV too shallow (34 to 71% of their depth). HSE06's gaps of GaN and AlN are 8% too narrow, and the other hybrids' 5 to 16% too wide. Oxides' gaps may be further off.", "relaxation_energies": "Missed. 20 were too large by 0.17 eV on average (53% of the measured mean), as an offset and not a factor, and the other hybrids' were larger still. In GaN about 0.07 eV of that comes from how the measured ones are defined. Changes within a host were good to 28%, and those over 0.1 eV had the right sign in 96% of pairs. Ten phonon energies were 37% too low, largely as they leave out the ions beyond the cell.", "light": "Missed. All 16 energies were too low, by 0.45 eV on average (17%; DD-r²SCAN's missed by 12% and HISS's by 11%) and by up to 1.3 in ZnO, though changes over 0.2 eV within a host all had the right sign. Ten widths in GaN were within 11% on average, but their order was unreliable.", "cross_sections": "Missed badly. 30 of 44 got a value. The 16 that release under three times their relaxation energy were off by a median factor of 10, and by up to 10⁵. The other 14 were off by a median factor of about 6,000, and by up to 10¹⁰ or more, nearly all too low, as were all 7 at attractive centres.", "barriers": "Missed. The cross-sections' own had a value for only 11, which missed by 0.02 eV on average, or as much as their size. Of the 16 classical barriers on the curves, 8 were under 0.1 eV, and the rest were 0.12 to 2.3 eV. So a high barrier or a small cross-section here doesn't show that the real capture is slow."}, "known_error": "A random sample, of 69 levels of 25 defects, was repeated in HSE06 in a cell about twice as large, at one k-point. In gaps over 2 eV the levels moved by 0.3% of the gap on average, the relaxation energies by 1.5% of their mean and the barriers by 5% of theirs. In narrower gaps those were 1.3%, 7% and 27%, the last mostly in a few cases. Cross-sections typically moved under twofold, but at worst by over 10⁵ (in Ge). By the later, fuller set of those repeats, about one in nine distances between the minima, and one in seven Huang–Rhys factors, moved by 10% or more. Searching 26 crossings in all coordinates changed their barriers by about 20% of their mean, and lowered 5 by over 0.1 eV. In a small cell, VASP's HSE06 repeated 172 sums of the two relaxation energies to 0.3% of their mean in the wider gaps, and to 0.5% in the narrower. In one more it ended in another electronic state, and was 55% higher. A barrier that rests on an extended curve is rough. Searching 47 defects again, with three times the random moves, found a state that was over 0.1 eV lower at 5 of their 154 stable charges (3%), all in oxides.", "definitions": "Q is the mass-weighted distance along the straight line from the higher charge's minimum (x = 0) to the lower's (x = 1). A charge's relaxation energy is its energy at the other's structure above its own minimum. Its phonon energy is from the cell's curvature along Q about that minimum, and its Huang–Rhys factor counts the phonons in its relaxation. A barrier on the curves is the least classical energy at which the two states meet, with the carrier at its band's edge. Tunnelling or a crossing off the line can make a real activation energy far lower, and a repulsive centre's field adds to it. Marcus's is (released − λ)²/4λ, for the mean relaxation energy λ, where the two are within twofold. A capture is inverted if it releases more than the final charge's relaxation energy. Light's energies are vertical ones, between the level and that band's edge. They're given where they lie in the gap and both charges keep the carrier on the defect, and don't show that it glows. A width is at half height, for a Gaussian. It takes one vibration along the line for all those in the cell, and so is narrower than they would give wherever soft and stiff ones both take part. A cross-section is for direct capture by many phonons alone, into one final structure, and is the coefficient over √(3kT/m), with the density-of-states mass. It leaves out capture through excited or hydrogen-like states, other vibrations, Auger capture and light, so a real one can be far larger. The carrier is taken to be in its band, though many oxides trap holes by themselves. A host's atom between the sites, with an empty site beside it, has sometimes just swung aside by about 1 Å, with its bonds whole. A small v is a vacancy.", "notes_with_values_in_HSE06_unless_they_name_another_method": ["In this host HSE06 traps a hole with no defect, about 0.11 eV from its band's edge. So a defect binds one only by as much as its level is deeper than that.", "Some of these results are doubtful; see the notes after them."], "band_gap_eV": {"HSE06": 5.72, "DD-r²SCAN": 6.58, "HISS": 6.58, "r²SCAN": 4.59}, "level_above_valence_band_eV": {"HSE06": 4.46, "DD-r²SCAN": 5.05, "HISS": 5.27, "r²SCAN": 3.65}, "distance_between_the_minima_u½Å": {"HSE06": 2.78, "DD-r²SCAN": 2.76, "HISS": 2.74, "r²SCAN": 2.75}, "longest_move_of_an_atom_Å": {"HSE06": 0.16, "DD-r²SCAN": 0.15, "HISS": 0.15, "r²SCAN": 0.15}, "part_of_each_relaxation_energy_from_ions_beyond_the_cell_eV": 0.28, "states": [{"charge": 1, "net_spin_μB": 1, "structure_in_HSE06": "One W lies between the sites, with 6 O at 2.09 to 2.22 Å and 4 Hf at 2.60 to 2.84 Å.", "relaxation_energy_eV": {"HSE06": 0.9, "DD-r²SCAN": 0.92, "HISS": 0.94, "r²SCAN": 0.86}, "phonon_energy_meV": {"HSE06": 26, "DD-r²SCAN": 26, "HISS": 27, "r²SCAN": 25}, "Huang_Rhys_factor": {"HSE06": 27.0, "DD-r²SCAN": 28.0, "HISS": 28.0, "r²SCAN": 26.0}}, {"charge": 0, "net_spin_μB": 0, "structure_in_HSE06": "One W lies between the sites, with 6 O at 2.10 to 2.26 Å and 4 Hf at 2.59 to 2.80 Å.", "relaxation_energy_eV": {"HSE06": 0.81, "DD-r²SCAN": 0.83, "HISS": 0.85, "r²SCAN": 0.76}, "phonon_energy_meV": {"HSE06": 25, "DD-r²SCAN": 25, "HISS": 26, "r²SCAN": 24}, "Huang_Rhys_factor": {"HSE06": 25.0, "DD-r²SCAN": 25.0, "HISS": 25.0, "r²SCAN": 23.0}}], "electron_capture": {"reaction": "W_i(+1) + e⁻ → W_i(0)", "centre": "attractive", "energy_released_eV": {"HSE06": 1.26, "DD-r²SCAN": 1.53, "HISS": 1.31, "r²SCAN": 0.94}, "barrier_on_the_curves_eV": {"HSE06": 0.07, "HISS": 0.07, "r²SCAN": 0.01}, "Marcus's_barrier_eV": {"HSE06": 0.05, "DD-r²SCAN": 0.12, "HISS": 0.05, "r²SCAN": 0.01}, "emitted_light_eV": {"HSE06": 0.45, "DD-r²SCAN": 0.7, "HISS": 0.46, "r²SCAN": 0.18}, "its_width_at_0_K_eV": {"DD-r²SCAN": 0.44}, "absorbed_light_that_frees_the_carrier_eV": {"HSE06": 2.16, "DD-r²SCAN": 2.45, "HISS": 2.25, "r²SCAN": 1.8}, "doubts_on_the_cross_section": "An attractive centre often captures much faster through its hydrogen-like states.", "direct_multiphonon_cross_section_at_300_K_cm²": {"HSE06": 6e-15, "DD-r²SCAN": 5.7e-16, "HISS": 5.6e-15, "r²SCAN": 2.5e-14}, "its_range_among_the_hybrids_in_decades": 1.0, "in_HSE06": {"coupling_eV_per_u½Å": 0.011, "coupling_taken_at": "W_i(0)", "Sommerfeld_factor_at_300_K": 10.0, "coefficient_at_300_K_cm³_per_s": 5.6e-08, "cross_section_cm²": {"150 K": 8e-15, "450 K": 5.5e-15}, "its_activation_energy_near_300_K_eV": -0.01}}, "hole_capture": {"reaction": "W_i(0) + h⁺ → W_i(+1)", "centre": "neutral", "energy_released_eV": {"HSE06": 4.46, "DD-r²SCAN": 5.05, "HISS": 5.27, "r²SCAN": 3.65}, "barrier_rests_on_an_extended_curve_in": "HSE06, DD-r²SCAN and HISS", "barrier_on_the_curves_eV": {"HSE06": "over 2.5", "DD-r²SCAN": "over 2.5", "HISS": "over 2.5"}, "Marcus's_barrier_eV": {"HSE06": "over 2.5", "DD-r²SCAN": "over 2.5", "HISS": "over 2.5", "r²SCAN": 2.49}, "emitted_light_eV": {"HSE06": 3.56, "DD-r²SCAN": 4.13, "HISS": 4.33, "r²SCAN": 2.79}, "its_width_at_0_K_eV": {"HSE06": 0.47, "DD-r²SCAN": 0.48, "HISS": 0.48, "r²SCAN": 0.46}, "absorbed_light_that_frees_the_carrier_eV": {"HSE06": 5.27, "DD-r²SCAN": 5.88, "HISS": 6.11, "r²SCAN": 4.41}, "doubts_on_the_cross_section": "In HSE06 the capture releases over three times its relaxation energy, where one vibration gives far too little, and other routes usually take over.", "direct_multiphonon_cross_section_at_300_K_cm²": {"HSE06": "under 1e-24", "DD-r²SCAN": "under 1e-24", "HISS": "under 1e-24", "r²SCAN": "under 1e-24"}, "in_HSE06": {"coupling_eV_per_u½Å": 0.0049, "coupling_taken_at": "W_i(+1)", "Sommerfeld_factor_at_300_K": 1.0}}, "agreement_between_methods": {"the_level_lies": {"in the gap's upper half": "HSE06, DD-r²SCAN, HISS and r²SCAN"}, "the_lower_barrier_on_the_curves_is": {"the electron's": "HSE06, DD-r²SCAN, HISS and r²SCAN"}, "the_electron's_capture_is": {"inverted": "HSE06, DD-r²SCAN, HISS and r²SCAN"}, "the_hole's_capture_is": {"inverted": "HSE06, DD-r²SCAN, HISS and r²SCAN"}, "range_of_λ_among_the_hybrids_as_percent_of_its_mean": 4}, "atoms_in_HSE06": {"orbital_that_takes_the_carrier": "By Löwdin's projections at x = 0.5 and one k-point, which can make like atoms differ, it has 59% on W1 (mostly d) and 6% on Hf3 (mostly d), and 1% on the half of the atoms that is furthest from the defect.", "bonds_and_near_distances_that_change_most_Å_from_+1_to_0": ["Hf5–O4 2.420 → 2.329", "O7–Hf6 2.124 → 2.045", "O4–W1 2.195 → 2.259", "O8–Hf4 2.206 → 2.268", "Hf3–O7 2.353 → 2.291", "Hf3–O1 2.440 → 2.496"], "columns": "atom | place at x = 0, in Å from the defect's middle | move to x = 1, in Å | moments at x = 0 and 1, in μB | Bader charges likewise", "nearest_atoms": ["W1 | 0.00 0.00 0.00 | 0.01 0.01 -0.02 | 0.67 0.00 | 1.21 0.87", "O1 | -1.36 1.26 0.97 | 0.03 0.02 0.01 | 0.01 0.00 | -1.39 -1.39", "O2 | 1.12 -1.27 -1.24 | 0.04 -0.05 0.01 | 0.02 0.00 | -1.35 -1.34", "O3 | 1.42 1.59 -0.14 | 0.01 0.04 0.00 | 0.02 0.00 | -1.37 -1.37", "O4 | -0.86 1.21 -1.62 | -0.02 0.08 -0.04 | 0.02 0.00 | -1.40 -1.41", "O5 | 0.59 -1.60 1.39 | 0.01 0.01 0.00 | 0.01 0.00 | -1.35 -1.35", "O6 | -1.71 -1.28 0.61 | -0.01 -0.01 0.02 | 0.01 0.00 | -1.38 -1.38", "Hf1 | -0.77 -0.27 2.46 | 0.04 0.02 -0.02 | 0.02 0.00 | 2.56 2.55", "Hf2 | -0.26 -2.63 -0.38 | -0.03 0.03 -0.03 | 0.03 0.00 | 2.63 2.59", "Hf3 | -2.59 0.13 -0.81 | 0.06 -0.05 -0.05 | 0.03 0.00 | 2.63 2.58", "O7 | -1.36 -1.47 -2.03 | -0.12 -0.08 -0.05 | 0.04 0.00 | -1.40 -1.41", "Hf4 | 0.19 -0.38 -3.02 | -0.04 -0.01 0.11 | 0.01 0.00 | 2.74 2.67", "Hf5 | -2.06 2.30 -3.41 | 0.01 0.00 0.01 | 0.00 0.00 | 2.78 2.77", "O8 | -0.95 -1.37 -4.62 | -0.02 0.00 0.01 | 0.00 0.00 | -1.40 -1.40", "Hf6 | -2.06 -2.92 -3.42 | -0.02 -0.04 -0.03 | 0.01 0.00 | 2.77 2.76"]}, "curves_in_HSE06": {"columns": "x | Q in u½Å | the cell's energy in eV above its own minimum, of W_i(+1) | of W_i(0). Brackets mark a point that the curve leaves out, as one charge's electrons are changing their state there or before it, and a dash one that wasn't obtained.", "points": ["-2.03 | -5.65 | 2.604 | (4.246)", "-1.50 | -4.16 | 1.403 | (2.999)", "-0.98 | -2.73 | 0.602 | 1.959", "-0.48 | -1.32 | 0.140 | 1.116", "0.00 | 0.00 | 0.000 | 0.526", "0.25 | 0.70 | 0.039 | 0.300", "0.50 | 1.39 | 0.154 | 0.135", "0.75 | 2.09 | 0.347 | 0.034", "1.00 | 2.78 | 0.618 | 0.000", "1.51 | 4.19 | 1.410 | 0.148", "2.01 | 5.59 | 2.536 | 0.613", "2.51 | 6.98 | 3.984 | 1.414", "3.02 | 8.39 | (5.604) | 2.614"]}, "host_crystal": {"primitive_cell_Å": ["5.1136 0.0000 -0.0068", "0.0000 5.1816 0.0000", "-0.8647 0.0000 5.2237"], "supercell_matrix": [[-1, 2, -1], [1, 2, 1], [2, -1, -1]], "nearest_image_Å": 12.4, "means_over_directions_in_r²SCAN": {"optical_permittivity": 4.55, "static_permittivity": 17.6, "mean_longitudinal_optical_phonon_meV": 83}, "masses_of_one_band_and_valley_in_HSE06": {"electron": {"density_of_states": 1.6, "harmonic_mean": 1.3}, "hole": {"density_of_states": 3.1, "harmonic_mean": 2.7}}}, "notes_on_the_results": {"notes_with_values_in_HSE06_unless_they_name_another_method": ["In the search for starts W_i(0) had another spin within 0.1 eV, so its spin is undecided.", "When the lowest W_i(0) was given a hole, it relaxed to a state 0.12 eV above the lowest W_i(+1)."]}, "run_times": ["HSE06 relaxation and search for lower electronic states in our DFT code, 4 runs (145 atoms): 36 to 48 s each on one H100.", "HSE06 in our DFT code: both charges' relaxations, the points of both curves, and the searches for lower electronic states (145 atoms): 263 s on one H100.", "HSE06 relaxation of the perfect supercell, and band edges in the primitive cell, in our DFT code (144 atoms): 19 s on one H200.", "HSE06 electron–phonon couplings with the band edges in our DFT code (145 atoms): 174 s on one H100.", "DD-r²SCAN in our DFT code: both charges' relaxations, the points of both curves, and the searches for lower electronic states (145 atoms): 425 s on one H100.", "DD-r²SCAN relaxation of the perfect supercell, and band edges in the primitive cell, in our DFT code (144 atoms): 17 s on one H200.", "HISS in our DFT code: both charges' relaxations, the points of both curves, and the searches for lower electronic states (145 atoms): 468 s on one H100.", "HISS relaxation of the perfect supercell, and band edges in the primitive cell, in our DFT code (144 atoms): 49 s on one H200.", "r²SCAN in our DFT code: both charges' relaxations, the points of both curves, and the searches for lower electronic states (145 atoms): 1,280 s on 32 vCPUs (Intel Xeon).", "r²SCAN relaxation of the perfect supercell, and band edges in the primitive cell, in our DFT code (144 atoms): 20 s on 32 vCPUs (AMD EPYC)."]}